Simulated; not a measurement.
{"formula": "Rb2AuBr5", "space_group": "I4mm", "property": "spin–orbit splittings at the band edges", "method": {"name": "r²SCAN with spin–orbit coupling", "program": "dft", "known_error": "In our tests on 11 semiconductors with no atom heavier than tellurium, r²SCAN's split-off energies were typically 5% under the measured ones (in Carrier and Wei, arXiv:cond-mat/0403409), while its gaps are usually too narrow, and its spin splittings have had only one test against measurement (Sakano et al., arXiv:1205.3005)."}, "notes": ["The bands, and so the gap, were made self-consistent with spin–orbit coupling, with no atom moved.", "Coordinates of k are in the reciprocal axes of the conventional cell."], "caution": "The crystal's structure or ground state is in some doubt; see the notes after the results.", "values": {"r²SCAN_gap_without_the_coupling_eV": 1.06, "r²SCAN_gap_with_the_coupling_eV": 1.02, "valence_top_at": "near k = (0.02, 0, 0)", "conduction_bottom_at": "near k = (0.5, 0.48, 0.5)", "valence_spin_splitting_meV": 8, "valence_spin_splitting_coefficient_α_eV_Å": 0.24, "conduction_spin_splitting_meV": 9}, "structure": {"cell": {"a": 7.78, "c": 9.056}, "sites": [["Rb", "4b", 0, 0.5, 0], ["Au", "2a", 0, 0, 0.2343], ["Br", "2a", 0, 0, 0.894], ["Br", "8c", 0.2255, 0.2255, 0.2539]], "relaxed_in": "r²SCAN+rVV10", "starting_structure": "a calculated one from the Alexandria database"}, "ground_state": {"method": "r²SCAN+rVV10", "program": "dft", "energy_above_hull_meV_per_atom": 28, "magnetic_order": "none"}, "notes_on_the_results": {"notes": ["Without the coupling, neither edge is a threefold level that lies clear of the other bands, so no split-off energy is given.", "Spins at the valence edge: the band's two branches lie 8.0 meV apart. The edge lies 0.017 Å⁻¹ from Γ, where time reversal makes them meet, and under 1 meV higher than the band there. Near Γ they part by 2αk, with a linear coefficient α of 0.24 eV Å across [0 0 1] and next to nothing along it. The two branches carry next to no spin.", "Spins at the conduction edge: the band's two branches lie 8.7 meV apart. The edge is a valley away from the k-points at which time reversal makes them meet, so it has no linear coefficient. Of such points the band comes nearest to the edge at the zone-boundary point k = (0, 0, 1), 7.6 meV higher, near which its branches part by 2αk, with α of 0.08 eV Å across [0 0 1] and next to nothing along it.", "The remaining notes are on the crystal's structure and ground state.", "In our tests on compounds of Rh, Ir, Pd, Pt or Au with oxygen or a halogen, so narrow a gap in r²SCAN+rVV10 was typically 45 to 65% narrower than HSE06's, which may itself be too wide."]}, "run_times": {"this_property": ["r²SCAN single point, 2 runs (8 atoms): 7 s (32 k-points) and 8 s (128 k-points) on 4 vCPUs (AMD EPYC).", "r²SCAN single point with band energies, 2 runs (8 atoms, 32 k-points): 6 s (bands at 37 k-points) and 18 s (bands at 27 k-points) on 4 vCPUs.", "r²SCAN+SOC single point with band energies (8 atoms, 32 k-points, with a search for the band edges over many further k-points): 33 s on 16 vCPUs (Intel Xeon).", "Together these used 11 vCPU-minutes."]}}